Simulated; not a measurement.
{"formula": "MnSn2I6", "space_group": "P-31m", "property": "magnetic ground state among collinear orders", "method": {"name": "r²SCAN+U+rVV10 (U = 1.7 eV on Mn)", "program": "dft", "known_error": "On oxides and halides with a U in our tests, it told rightly whether a magnet has a net moment or is an antiferromagnet in 158 of 184, missed measured ordered moments by 0.3 μB on average, and gave an order to 10 of 11 that really have none. Its competing phases and elements may have used any of our builds. Put on one zero, their energies agreed within 0.13 meV per atom in nine of ten, but about one magnetic run in fifty ended in another state."}, "notes": ["The moments are spins alone, and a site's is that within a sphere whose radius is about 0.4 of its atom's shortest bond.", "The values with spin–orbit coupling rest on a further run, with no atom moved and the spins started along c. All the others leave it out.", "In our tests on five chlorides and bromides, the gap in r²SCAN with a U was up to 1.5 eV too narrow.", "With spin–orbit coupling a gap in r²SCAN+U+rVV10 is usually too narrow, so it needn't be nearer the real one than the gap without."], "caution": "Some of these results are doubtful; see the notes after them.", "values": {"magnetic_order": "antiferromagnetic", "kind_of_order_is_decided_in_this_method": true, "net_moment_μB_per_formula_unit": 0.0, "site_moments_μB": {"Mn": [4.64, -4.64]}, "with_spin_orbit": {"sizes_of_spin_moments_μB": {"Mn": 4.64}}, "without_it_on_the_same_k_points": {"sizes_of_spin_moments_μB": {"Mn": 4.64}}, "list_of_orders": [{"order": "the ground state's order (spins opposed in all of the Mn–Mn pairs at 6.95 Å and 2/3 at 7.62 Å)", "energy_meV_per_magnetic_atom": -0.7}, {"order": "spins opposed in all of the Mn–Mn pairs at 6.95 Å and none at 7.62 Å", "energy_meV_per_magnetic_atom": -0.7}, {"order": "spins opposed in none of the Mn–Mn pairs at 6.95 Å and 2/3 at 7.62 Å", "energy_meV_per_magnetic_atom": -0.6}, {"order": "parallel spins", "energy_meV_per_magnetic_atom": 0}]}, "structure": {"cell": {"a": 7.619, "c": 6.951}, "sites": [["Mn", "1a", 0, 0, 0], ["Sn", "2c", "1/3", "2/3", 0], ["I", "6k", 0.3101, 0, 0.2536]], "relaxed_in": "r²SCAN+U+rVV10 (U = 1.7 eV on Mn)", "starting_structure": "a calculated one from the Alexandria database"}, "ground_state": {"method": "r²SCAN+U+rVV10", "program": "dft", "energy_above_hull_meV_per_atom": 10}, "notes_on_the_results": {"notes": ["By their coarse meshes of k-points, the list's energies can be several meV off.", "The lowest orders that were compared lie within 1 meV per magnetic atom of each other, so in this method the crystal would order only below about 10 K, if at all, unless other pairs of spins couple more strongly.", "Spins are opposed in all of the Mn–Mn pairs at 6.95 Å and in 2/3 at 7.62 Å. The spins form alternating (101) layers, 4.8 Å apart. With its spins parallel, the net moment is 5.00 μB per formula unit, which counts the spin outside the spheres too.", "This is the lowest state found from eight collinear starts. The list's distances and energies, per Mn, are from rougher runs with fewer k-points, on the structure relaxed from parallel spins. With the full k-points, and relaxed only where that promised a gain, this state lies 0.6 meV per Mn below parallel spins. Relaxing this order promised next to no gain, so its structure is the one to which the parallel start relaxed.", "The ground state's band edges weren't searched for again with spin–orbit coupling, so its gap with that may be too wide."]}}